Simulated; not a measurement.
{"formula": "RbKS", "space_group": "Pnma", "property": "point defect", "of": {"defect": "Yb on K's site"}, "method": {"name": "r²SCAN+rVV10 supercell at one k-point, searched from several starting structures in PBEsol, corrected for its size, and set against HSE06's band edges", "program": "VASP 6.6.1, with our DFT code for the band edges and the permittivity, and pydefect 0.10.1 for the correction", "known_error": "Levels of a 4f shell weren't checked against measurement, but in r²SCAN Eu's lay 1.1 and 2.9 eV nearer the valence band, in two crystals, than an empirical model of spectra puts them; formation energies were 0.5 eV off for Schottky and Frenkel pairs, nearly all in halides, and a like calculation of neutral oxygen vacancies was 0.8 eV off."}, "notes": ["Charges from +2 to −1 were calculated, in a supercell of 48 atoms whose images lie 12.4 Å apart. There, at one mean-value k-point, away from Γ, VASP relaxed 13 defect structures with PBEsol, and then, with r²SCAN+rVV10, the best at each charge that the defect held. A relaxation stops, often at its first step in the second functional, once it is predicted to gain under 4 meV more in the first or 8 meV in the second, and that gain is counted. One that runs out of steps may have up to 50 meV left. The size correction (after Kumagai and Oba) uses a static permittivity of 7.3 to 8.0 by axis.", "Only the nearest neighbours are listed, so longer bonds may be left out.", "The remaining notes are on the crystal's structure and ground state.", "The gap in r²SCAN+rVV10 is typically 20 to 30% too narrow, by our tests."], "caution": "Some of these results are doubtful; see the notes after them.", "structure": {"cell": {"a": 8.135, "b": 4.977, "c": 9.38}, "sites": [["Rb", "4c", 0.0209, 0.25, 0.1821], ["K", "4c", 0.1502, 0.25, 0.576], ["S", "4c", 0.2635, 0.25, 0.8923]], "relaxed_in": "r²SCAN+rVV10", "starting_structure": "a calculated one from the Materials Project"}, "values": {"stable_charges": null, "transition_levels": null, "formation_energy_with_fermi_level_at_valence_band_top_eV": null, "formation_energy_with_fermi_level_in_mid_gap_eV": null}, "ground_state": {"method": "r²SCAN+rVV10", "program": "our DFT code", "energy_above_hull_meV_per_atom": 0, "magnetic_order": "none"}, "notes_on_the_results": {"notes": ["The band edges are HSE06's, by our DFT code, 3.4 eV apart. Aligned by the mean electrostatic potential, HSE06's valence-band top lies 0.42 eV below r²SCAN+rVV10's, and its conduction-band bottom 0.11 eV above r²SCAN+rVV10's, whose gap is 2.88 eV with the supercell's settings. Unless it is said below, a deep level stays put while those edges move, so its depth changes by that edge's shift.", "The defect's levels aren't settled, since at a charge of +2 a run didn't finish or didn't settle.", "The study goes on without counting those runs of the defect, so none of the numbers below is settled. That leaves no calculated state at a charge of +2, though one there may be stable. It may lie far lower, so any formation energy below may be far too high, and any charge beyond those that were calculated is a guess. As the Fermi level rises through the gap, the defect's charge goes from +1 to 0. (+1/0) is shallow: no deeper state of its electron was found, and a hydrogen-like model with a calculated band mass of 0.32 free-electron masses binds it by roughly 0.075 eV.", "At a charge of +1, it has 4 S at 2.71 to 2.74 Å, 4 Rb at 3.69 to 3.93 Å and 2 K at 3.81 Å, where K had 4 S at 3.11 to 3.16 Å, 4 Rb at 3.64 to 3.79 Å and 2 K at 3.77 Å.", "Formation energy, not settled: −0.32 eV with the Fermi level in mid-gap (−2.02 eV at the valence-band top and 1.31 eV at the conduction-band bottom), under the conditions of growth that favour the defect most, with chemical potentials, counted from the elements at 0 K, of −1.20 eV for Yb and 0.00 eV for K, in equilibrium with elemental Rb and solid YbS from the Materials Project. Where the energy is below zero, the defect would form until it had moved the Fermi level.", "At a charge of +2 at least one starting structure didn't settle, or rearranged the whole cell, and is left out. Where Yb has a partly filled d or f shell, its levels are less sure, since r²SCAN misplaces such a shell. Spin–orbit coupling is left out, though it is strong in the f shell of Yb.", "The remaining notes are on the crystal's structure and ground state.", "Learned potentials relaxed some other structures of this formula and put them higher, and DFT didn't calculate them, so one may still be lower."]}, "run_times": {"this_property": ["Our DFT code, r²SCAN single point, 2 runs (12 atoms): 12 s (24 k-points) and 26 s (108 k-points) on 4 vCPUs (AMD EPYC).", "Our DFT code, r²SCAN single point with band energies (12 atoms, 24 k-points, bands at 54 k-points): 8 s on 16 vCPUs (AMD EPYC).", "Our DFT code, r²SCAN single point with band energies (12 atoms, 24 k-points, bands at 4 k-points): 13 s on 4 vCPUs (AMD EPYC).", "Our DFT code, HSE06 single point (12 atoms, 45 k-points): 69 s on 16 vCPUs (AMD EPYC).", "Our DFT code, r²SCAN single point with band energies (12 atoms, 54 k-points, bands at 4 k-points): 10 s on 4 vCPUs (AMD EPYC).", "Our DFT code, r²SCAN DFPT Γ-point phonons, permittivity and Born charges with their ground state (12 atoms, 54 k-points, further k-points of its own for the field's response): 37 s on 16 vCPUs (AMD EPYC).", "pydefect, finite-size charge corrections, 10 runs: 2 to 3 s each on 4 vCPUs (AMD EPYC), summing to 28 s.", "Its runs, timed or not, include those on the perfect crystal, and any on an element, but not those behind its hull of competing phases."]}}